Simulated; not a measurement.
{"defect": "N in place of O", "place": "2.1 Å from the electrode's outer plane at interface 2", "stack": "amorphous HfO₂ and amorphous SiO₂ between TiN(001) electrodes with 1.7 more O per nm²", "series": ["N in place of O, in a stack of amorphous HfO₂ and amorphous SiO₂ between TiN(001) electrodes with 1.7 more O per nm², by its depth", "Impurities in place of O at interface 2, in a stack of amorphous HfO₂ and amorphous SiO₂ between TiN(001) electrodes with 1.7 more O per nm², by the element"], "model": "The clean cell has 311 atoms and an area of 116 Å², with sides of 10.8 and 10.8 Å. It repeats the electrode and the oxide with no vacuum, so it's a shorted capacitor with two interfaces, whose outer planes of metal are 23.0 Å apart. The amorphous HfO₂ lies at interface 1 and reaches 12.2 Å from it, and the amorphous SiO₂ at interface 2. The electrode is 5 atomic planes of rock-salt TiN(001). It has r²SCAN's lattice. The oxide has 2 O atoms beyond its formula for each interface. So thin a glass lies partly in layers along the electrodes. The clean stack has fields of its own, which a charged defect feels: its bands fall towards the boundary between the oxides from both sides, by about 1.2 eV through the SiO₂. The learned potential PET-MAD melted the oxide and cooled it over 19 ps to its bulk's density, with springs that kept the electrode whole, the silica fully bonded and the layers from mixing. r²SCAN took the lowest of 3 such stacks, tried 56 local disturbances on it (none of the last round lowered it by over 0.06 eV), and relaxed its atoms and period. It is one model, and a real interface has many structures. A barrier comes from a straight line through the oxide's inner potentials, extended towards the metal, though in a glass they can bend. ", "method": "Plane-wave PAW DFT, with waves that fade out about a cutoff of 510 eV and end at 561, a shifted 2×2×1 k-mesh and 0.2 eV of Gaussian smearing, extrapolated to none. The meta-GGA r²SCAN relaxed all the atoms. The screened hybrid HSE06, the meta-GGA LAK and the GGA PBEsol are single points on its structures. Each functional's last run had a search for lower electronic states, and a free spin unless a note says otherwise. A hybrid gives the oxide the widest gap of these, and is the least suited to the metal. The learned potential PET-MAD relaxed 14 starts at this site. r²SCAN relaxed 3 of the resulting forms. Before r²SCAN's lowest form was chosen, another learned potential relaxed 64 distortions of the best so far, which gave no new form to try. The lattice is the clean stack's. Every formation energy includes r²SCAN's step to a 4×4×1 mesh, which is −0.03 eV. The oxide's band edges are its bulk's in the same functional, lined up by the potential at its inner atoms. A glass's lie in the tails of its bands. The cell is neutral, so any charge on the defect comes from the electrodes, whose Fermi level sets it. Every value is for this cell's 8.6 × 10¹³ defects per cm², with no correction to a lone defect. Inside the oxide that density favours smaller charges, lowers a positive defect's levels and raises a negative one's. No value has vibrations or temperature.", "known_errors": "Against 10 measured barriers for electrons, in stacks with stoichiometric interfaces, HSE06 was 1.34 eV off on average (42% of their size), mostly too low. That failed our check, as it did no better between like cases than predicting no change. Against 8 measured barriers for electrons, in stacks with oxidised interfaces, HSE06 was 0.80 eV off on average (25% of their size), mostly too low. That failed our check, as it did no better between like cases than predicting no change. A defect's shift of the barrier had the measured sign in 9 of 9 cases in HSE06, as a median over sites, though 7 of those medians were under 0.1 eV. No formation energy or size of a shift was checked. Where this model's barriers differ from a real gate's, a defect inside the oxide can take another charge there, and its energy differs by about its charge times that. In r²SCAN, doubling the cell's area (at one k-point) lowered the formation energies of charged defects inside the oxide by 0.07 to 0.21 eV in HfO₂ (four cases, averaging 3.5% of their mean size) and by 0.4 to 0.5 eV in SiO₂ (three, 23%). It moved two in amorphous Al₂O₃ by −0.1 and +0.7 eV, the second of which had rebuilt the small cell's glass, and two at an interface by up to 0.06 eV. A harder search, from other random starts, agreed within 0.02 eV in 22 of 23 sampled cases, and lowered one O vacancy in a glass by 1.4 eV (23%). Both used only PET-MAD. Further starts from another learned potential lowered 5 of 50 cases by over 0.1 eV, by a median of 0.4 eV (19%) and up to 4.8, and the method says whether this case had those. No search annealed, so a lower form can still be missed, above all in a glass.", "conventions": "A formation energy exchanges atoms with N₂ molecules and O₂ molecules. Edges and peaks count from the Fermi level, and the near atoms' places from the defect, with z rising through the oxide from interface 1 to 2. The barrier runs from the Fermi level to the oxide's conduction edge. The bands' shift fades towards a far electrode because the two are shorted. The barrier's shift follows that of the bands back to the nearer interface, and a positive one raises the electrode's effective work function. A peak is one in the density of Kohn–Sham states on the oxide's atoms near the defect, between −5 and +2.8 eV, and isn't a charge transition level. An orbital of both spins that lay wholly on those atoms would count as two states.", "the_site_in_the_clean_stack_in_r²SCAN": [{"atom": "O279", "bonds_angstrom": ["Si 1.61", "Ti 1.83"], "bader_charge": -1.44}], "formation_energy_eV": {"HSE06": 3.79, "LAK": 3.74, "r²SCAN": 3.81, "PBEsol": 3.83}, "electron_barrier_of_the_clean_interface_eV": {"HSE06": 3.0, "LAK": 2.54, "r²SCAN": 2.8, "PBEsol": 2.53}, "shift_of_that_barrier_eV": {"HSE06": 0.12, "LAK": 0.12, "r²SCAN": 0.11, "PBEsol": 0.1}, "agreement_of_the_functionals": {"formation_energy": "the same sign in all, with a spread of 0.09 eV, or 2% of its mean size", "shift_of_the_barrier": "the same sign in all, with a spread of 0.02 eV, or 18% of its mean size"}, "relaxed_structure": {"r²SCAN": {"bonds_angstrom": {"N312": {"Si283": 1.67, "Ti20": 1.72}}, "largest_move_of_a_host_atom_angstrom": {"within 5 Å": 0.17, "beyond": 0.06}, "near_atoms_angstrom": {"N312": [0.0, 0.0, 0.0], "Si283": [0.54, 0.36, -1.53], "Ti20": [0.08, -0.17, 1.71], "O255": [-0.13, -0.68, -2.62], "O266": [2.16, 0.09, -1.67], "O306": [0.24, 1.93, -1.94], "N9": [-0.3, 1.87, 2.2], "N17": [-1.99, -0.61, 2.16], "N8": [2.23, 0.25, 2.09], "N16": [0.51, -2.3, 2.13], "O303": [-1.83, -2.7, 0.17], "O296": [1.77, 2.75, -0.02], "O310": [2.66, -1.9, 0.06], "Si260": [0.51, 3.21, -0.95], "Ti13": [1.83, 2.34, 1.79], "Si261": [2.87, -1.34, -1.42], "Ti21": [-2.4, 1.43, 2.25]}}}, "other_minima_without_the_electronic_search": {"r²SCAN": [{"eV_higher": 0.86, "bonded_to": "two Ti and one Si"}]}, "electrons": {"HSE06": {"oxide_edges_nearest_the_defect_in_the_clean_stack_eV": {"valence": -4.49, "conduction": 2.99}, "those_edges_as_the_layer_of_defects_shifts_them_eV": {"valence": -4.41, "conduction": 3.06}, "peaks_that_it_adds_in_that_gap": [{"eV": -2.52, "state": "filled", "states_on_the_near_atoms": 2.6, "mostly_on": ["N312"]}], "bader_electrons_gained_by_the_electrode": -0.22, "bader_charges": {"N312": -1.7, "Si283": 3.29, "Ti20": 2.04}, "their_changes_from_the_clean_stack": {"Si283": -0.04, "Ti20": -0.1}, "spin_on_the_near_atoms_muB": 0.0, "shift_of_the_oxide's_bands_eV_by_distance_from_that_interface": {"5 Å": 0.07, "9 Å": 0.05, "12 Å": 0.02, "16 Å": 0.01, "18 Å": 0.01}}, "LAK": {"oxide_edges_nearest_the_defect_in_the_clean_stack_eV": {"valence": -3.69, "conduction": 2.53}, "those_edges_as_the_layer_of_defects_shifts_them_eV": {"valence": -3.62, "conduction": 2.6}, "peaks_that_it_adds_in_that_gap": [{"eV": -1.98, "state": "filled", "states_on_the_near_atoms": 2.7, "mostly_on": ["N312"]}], "bader_electrons_gained_by_the_electrode": -0.22, "bader_charges": {"N312": -1.73, "Si283": 3.34, "Ti20": 2.04}, "their_changes_from_the_clean_stack": {"Si283": -0.04, "Ti20": -0.1}, "spin_on_the_near_atoms_muB": 0.0, "shift_of_the_oxide's_bands_eV_by_distance_from_that_interface": {"5 Å": 0.07, "9 Å": 0.05, "12 Å": 0.02, "16 Å": 0.01, "18 Å": 0.01}}, "r²SCAN": {"oxide_edges_nearest_the_defect_in_the_clean_stack_eV": {"valence": -3.57, "conduction": 2.79}, "those_edges_as_the_layer_of_defects_shifts_them_eV": {"valence": -3.5, "conduction": 2.86}, "peaks_that_it_adds_in_that_gap": [{"eV": -1.88, "state": "filled", "states_on_the_near_atoms": 2.7, "mostly_on": ["N312"]}], "bader_electrons_gained_by_the_electrode": -0.22, "bader_charges": {"N312": -1.69, "Si283": 3.31, "Ti20": 1.98}, "their_changes_from_the_clean_stack": {"Si283": -0.04, "Ti20": -0.1}, "spin_on_the_near_atoms_muB": 0.0, "shift_of_the_oxide's_bands_eV_by_distance_from_that_interface": {"5 Å": 0.07, "9 Å": 0.04, "12 Å": 0.01, "16 Å": 0.01, "18 Å": 0.01}}, "PBEsol": {"oxide_edges_nearest_the_defect_in_the_clean_stack_eV": {"valence": -3.11, "conduction": 2.52}, "those_edges_as_the_layer_of_defects_shifts_them_eV": {"valence": -3.05, "conduction": 2.58}, "peaks_that_it_adds_in_that_gap": [{"eV": -1.64, "state": "filled", "states_on_the_near_atoms": 2.6, "mostly_on": ["N312"]}], "bader_electrons_gained_by_the_electrode": -0.19, "bader_charges": {"N312": -1.6, "Si283": 3.21, "Ti20": 1.87}, "their_changes_from_the_clean_stack": {"Si283": -0.05, "Ti20": -0.1}, "spin_on_the_near_atoms_muB": 0.0, "shift_of_the_oxide's_bands_eV_by_distance_from_that_interface": {"5 Å": 0.06, "9 Å": 0.04, "12 Å": 0.01, "16 Å": 0.01, "18 Å": 0.01}}}, "run_times": ["search of the defect's forms with the learned potential PET-MAD (311 atoms): 271 s on 16 vCPUs (Intel Xeon).", "relaxation with r²SCAN, 4 runs (311 atoms): 142 to 604 s each on 16 vCPUs (AMD EPYC).", "single point with r²SCAN, 4 runs (311 atoms): 327 to 1,635 s each on 32 vCPUs (AMD EPYC, Intel Xeon).", "relaxations with a learned potential, and not DFT (311 atoms): 16 s on one shared H100.", "single point with HSE06 (311 atoms): 339 s on one H100.", "single point with HSE06 (311 atoms): 395 s on one H200.", "single point with LAK, 2 runs (311 atoms): 738 to 1,358 s each on 32 vCPUs (AMD EPYC).", "single point with PBEsol, 2 runs (311 atoms): 500 to 635 s each on 32 vCPUs (AMD EPYC)."]}